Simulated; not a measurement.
{"formula": "BiHgBr5", "space_group": "C2/c", "property": "relaxed structure and formation energy", "method": {"name": "r²SCAN+rVV10", "program": "dft"}, "notes": ["The values with spin–orbit coupling rest on a further run, with no atom moved. All the others leave it out. In our tests on four compounds of Pb, formation energies lay 0.12 eV per atom below measured enthalpies on average without the coupling, and 0.03 below with it.", "The hull is built from a list of measured and predicted phases of these elements, in the same method. Most of those were relaxed by a learned potential and then loosely by DFT, which in a few left the potential's cell as it was.", "Without spin–orbit coupling, which lowers free atoms of Tl, Pb, Bi and Po, the cohesive energy is too high.", "A label such as Br1 counts that element's sites, in the structure's order.", "Our list of phases has no other structure of this formula, so none was compared.", "Without spin–orbit coupling, the gap in r²SCAN+rVV10 of a compound of Pb, Bi or Po can be far wider than the real one, as it is in PbTe and Bi₂Te₃.", "With spin–orbit coupling a gap in r²SCAN+rVV10 is usually too narrow, so it needn't be nearer the real one than the gap without."], "caution": "Some of these results are doubtful; see the notes after them.", "values": {"formation_energy_eV_per_atom": -0.626, "energy_above_hull_meV_per_atom": 72, "cohesive_energy_eV_per_atom": 2.15, "band_gap_eV": 1.77, "gap_is_direct": true, "least_direct_gap_eV": 1.77, "density_g_per_cm3": 5.58, "volume_Å3_per_atom": 34.41, "magnetic_order": "none", "formation_energy_with_spin_orbit_eV_per_atom": -0.573, "band_gap_with_spin_orbit_eV": 1.3, "least_direct_gap_with_spin_orbit_eV": 1.3, "dimensions_of_bonding": 3, "is_polar": false, "nearest_neighbours_Å": {"Hg–Br": 2.56, "Bi–Br": 2.83}, "neighbours": {"Bi": "6 Br (2 at 2.83, 2 at 2.86 and 2 at 2.89 Å) [BiBr₆ octahedron, angles 85 to 95°]", "Hg": "4 Br (2 at 2.56 and 2 at 2.79 Å) [HgBr₄, with angles of 86, 91, 109 and 153°]", "Br1": "2 Bi at 2.86 Å (160° apart)", "Br2": "1 Hg at 2.79 Å and 1 Bi at 2.83 Å (Hg–Br–Bi 116°)", "Br3": "1 Hg at 2.56 Å and 1 Bi at 2.89 Å (Hg–Br–Bi 108°)"}, "lowest_mixture_of_other_formulas": [{"formula": "BiBr3", "space_group": "C2/m", "share_of_atoms": 0.571, "formation_energy_eV_per_atom": -0.814, "structure_is_from": "the Materials Project"}, {"formula": "HgBr2", "space_group": "Cmc2_1", "share_of_atoms": 0.429, "formation_energy_eV_per_atom": -0.542, "structure_is_from": "the Materials Project"}], "energy_above_that_mixture_meV_per_atom": 72}, "structure": {"cell": {"a": 10.721, "b": 9.261, "c": 10.906, "beta": 117.15}, "sites": [["Bi", "4c", 0.25, 0.25, 0], ["Hg", "4e", 0, 0.1172, 0.25], ["Br", "4e", 0, 0.6971, 0.25], ["Br", "8f", 0.1094, 0.3369, 0.1531], ["Br", "8f", 0.1801, 0.0524, 0.4961]], "relaxed_in": "r²SCAN+rVV10", "before_relaxation": {"source": "a calculated one from the Alexandria database", "space_group": "C2/c", "cell": {"a": 10.937, "b": 10.872, "c": 10.952, "beta": 119.25}, "sites": [["Bi", "4c", 0.25, 0.25, 0], ["Hg", "4e", 0, 0.1127, 0.25], ["Br", "4e", 0, 0.6721, 0.25], ["Br", "8f", 0.1116, 0.2959, 0.1607], ["Br", "8f", 0.1915, 0.0125, 0.485]]}}, "notes_on_the_results": {"notes": ["DFT reaches this structure both by itself and after a learned potential has taken the relaxation's first steps. No distortion of lower symmetry was looked for, except any that an order of spins or orbitals brings, so the crystal may be unstable against one.", "The crystal's relaxation moved far from the starting structure.", "Through its 6 Br, Bi shares corners with 2 Bi (Bi–Br–Bi 160°) and 4 Hg. Through its 4 Br, Hg shares corners with 4 Bi.", "The formation energy is relative to rhombohedral Bi, solid Hg and solid Br₂.", "No moments survive from a start with parallel spins.", "The band gap is direct, at a point near k = (0, 0.33, 0). The conduction bands are as low at the zone-boundary point k = (0.5, 0.5, −0.5), to within 0.01 eV. Here k is in the reciprocal axes of the conventional cell."], "on_the_method": {"known_error": "On compounds with a large volume per atom in our tests, it missed measured formation enthalpies by 0.06 eV per atom and volumes by 1.7% on average. Its competing phases and elements may have used any of our builds. Put on one zero, their energies agreed within 0.13 meV per atom in nine of ten, but about one magnetic run in fifty ended in another state."}}, "run_times": {"relaxation_and_ground_state": ["The learned potential PET-MAD, first guess at the structure, which DFT may not use (14 atoms): 12 s on 4 vCPUs (AMD EPYC).", "r²SCAN+rVV10 single point, 2 runs (14 atoms): 10 s (98 k-points) and 13 s (24 k-points, spin-polarised) on 16 vCPUs (Intel Xeon).", "r²SCAN+rVV10 single point, 2 runs (14 atoms): 12 s (16 k-points) and 27 s (18 k-points, spin-polarised) on 4 vCPUs (Intel Xeon).", "r²SCAN+rVV10 relaxation, 4 runs (14 atoms): from 6 s (16 k-points, 2 steps) to 25 s (30 k-points, 8 steps) on 16 vCPUs, summing to 52 s.", "r²SCAN+rVV10 single point with band energies, 2 runs (14 atoms, 30 k-points): 7 s (bands at 43 k-points) and 10 s (bands at 20 k-points) on 16 vCPUs.", "r²SCAN+rVV10+SOC single point with band energies, 2 runs (14 atoms, 16 k-points): 18 s (bands at 12 k-points) and 23 s (with a search for the band edges over many further k-points) on 16 vCPUs (Intel Xeon).", "Together these used 39 vCPU-minutes."]}}